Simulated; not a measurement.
{"formula": "NbVO4", "space_group": "C2/m", "property": "orbital make-up of the electronic states", "method": {"name": "r²SCAN+U (U = 1 eV on V), with Löwdin's projections of the states", "program": "our DFT code", "known_error": "In our tests on eleven compounds of Cr to Ni, VASP's U, which acts on other orbitals than our DFT code's, gave the d states 1 to 9 points more of the valence edge, in one made the lowest empty state another band's, and moved the d states' centre up by up to 0.4 eV and the anion's p down by up to 0.6 in the five where those were compared, while another choice of orbitals often changes a share by 10 to 60% of itself."}, "notes": ["Our DFT code projects the states on free atoms' orbitals, made orthogonal by Löwdin's method, and our own script averages over energy, so counts and shares are approximate.", "A shell's centre is the mean energy of the middle 80% of its filled states, over all its element's atoms, and its marks are the means around their 10% and 90% points. Its count includes its share of the bonds, so a formally empty shell has one too.", "What a shell has below the lowest energy that is counted, as in the 2s bands of N, O and F, is left out, so its count can be short.", "Energies are from the valence-band top, and states are counted down to −12 eV. A shell may have gaps between its marks, so its centre is a mean and needn't be a level. Weight in a distant band can pull a mark far out, and the centre too.", "The U lowers the filled states of the shell that it acts on and raises the empty ones, so these figures depend on its size.", "The shares of the highest filled and the lowest empty state are means over any states that are degenerate with them. Those within 0.3 eV can differ, since a flatter band nearby can outweigh that state.", "The rest of the states lies in shells that aren't named, such as most elements' outer s, or in no orbital, as between the atoms. Most metals' empty p shells aren't projected on, so their neighbours' counts and shares take in part of that weight.", "The remaining notes are on the crystal's structure and ground state.", "In our tests on oxides, the gap in r²SCAN with a U missed measured ones by 0.5 eV on average, and was about as often too wide as too narrow.", "r²SCAN+U can choose the wrong magnetic order, or give one to a crystal that really has none."], "caution": "The crystal's structure or ground state is in some doubt; see the notes after the results.", "values": {"filled_shells": {"Nb 4d": {"electrons_per_atom": 2.5, "centre_eV": -5.36, "lower_mark_eV": -6.7, "upper_mark_eV": -3.1}, "V 3d": {"electrons_per_atom": 3.1, "centre_eV": -2.35, "lower_mark_eV": -5.9, "upper_mark_eV": -0.1}, "O 2p": {"electrons_per_atom": 4.9, "centre_eV": -4.22, "lower_mark_eV": -6.3, "upper_mark_eV": -2.6}}, "shares_within_0.3_eV_of_the_valence_band_top_percent": {"V 3d": 75, "O 2p": 19, "Nb 4d": 4, "the rest": 2}, "shares_within_0.3_eV_of_the_conduction_band_bottom_percent": {"V 3d": 73, "Nb 4d": 17, "O 2p": 8, "the rest": 2}, "shares_of_the_highest_filled_state_percent": {"V 3d": 75, "O 2p": 20, "Nb 4d": 3, "the rest": 2}, "shares_of_the_lowest_empty_state_percent": {"V 3d": 79, "Nb 4d": 13, "O 2p": 6, "the rest": 2}}, "structure": {"cell": {"a": 12.576, "b": 3.825, "c": 6.707, "beta": 107.75}, "sites": [["Nb", "4i", 0.1028, 0, 0.229], ["V", "4i", 0.1998, 0, 0.812], ["O", "4i", 0.0537, 0, 0.8631], ["O", "4i", 0.1398, 0, 0.5104], ["O", "4i", 0.2559, 0, 0.1423], ["O", "4i", 0.3646, 0, 0.7974]], "relaxed_in": "r²SCAN+U (U = 1 eV on V)", "starting_structure": "a calculated one from the Alexandria database"}, "ground_state": {"method": "r²SCAN+U", "program": "our DFT code", "energy_above_hull_meV_per_atom": 0, "magnetic_order": "antiferromagnetic"}, "notes_on_the_results": {"notes": ["The remaining notes are on the crystal's structure and ground state.", "The electrons with a U may settle in several states, and this is the lowest that a search found in this cell."]}, "run_times": {"this_property": ["Our DFT code, r²SCAN+U single point with density of states (24 atoms, 80 k-points, 720-point k-mesh for the density of states, spin-polarised): 3.5 min on 16 vCPUs (AMD EPYC)."]}}